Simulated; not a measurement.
{"formula": "Fe5RhIr2", "space_group": "I4/mmm", "property": "plasma frequency and Fermi velocity", "method": {"name": "r²SCAN", "program": "The DFT code and BoltzTraP2 26.3.1", "known_error": "In our tests on 28 metals, its plasma frequencies missed the measured ones by 13% in the median and were mostly too high, most of all in the magnets Fe and FeSn, at 1.7 and 2.6 times the measured."}, "notes": ["BoltzTraP2 interpolated the bands from 180 irreducible k-points. The sums over the Fermi surface are at 300 K, without spin–orbit coupling. The plasma frequency is Drude's, unscreened. All electrons are taken to have one mean free path λ, which isn't calculated. Correlations that make electrons heavier are left out.", "These are the figures of the magnetic order that is given, and can change much with that order.", "The remaining notes are on the crystal's structure and ground state.", "The magnetic orders were compared without spin–orbit coupling, which is strong on Rh and Ir, and can change which is lowest.", "r²SCAN can give a metal moments that are too large, or that the real one lacks, and can choose the wrong order."], "values": {"plasma_frequency_eV": 4.65, "rms_fermi_velocity_1e5_m_per_s": 6.16, "resistivity_times_mean_free_path_1e-16_ohm_m2": 17.8, "lowest_plasma_frequency_eV": 4.5, "highest_plasma_frequency_eV": 4.72, "resistivity_times_mean_free_path_along_best_axis_1e-16_ohm_m2": 17.5, "resistivity_times_mean_free_path_along_worst_axis_1e-16_ohm_m2": 18.5, "spin_polarisation_of_current_percent": 77}, "structure": {"cell": {"a": 5.955, "c": 5.936}, "sites": [["Fe", "2a", 0, 0, 0], ["Fe", "8f", 0.25, 0.25, 0.25], ["Rh", "2b", 0, 0, 0.5], ["Ir", "4c", 0, 0.5, 0]], "relaxed_in": "r²SCAN", "starting_structure": "a calculated one from the Alexandria database"}, "ground_state": {"method": "r²SCAN", "program": "dft", "energy_above_hull_meV_per_atom": 0, "magnetic_order": "ferromagnetic"}, "notes_on_the_results": {"notes": ["The plasma frequency is 4.72 eV in the ab plane and 4.50 along c, with a root mean square of 4.65.", "The resistivity times λ is 17.5 × 10⁻¹⁶ Ω m² in the ab plane and 18.5 along c, with a harmonic mean of 17.8.", "The mean plasma frequency is 4.37 eV for the majority spin and 1.59 eV for the minority spin, which add in squares. In these sums the two spins have 0.10 and 0.18 states per eV and atom, with root-mean-square velocities of 9.72 and 2.63 × 10⁵ m/s. With one relaxation time, the current's spin polarisation is 77%, in favour of the majority spin."]}, "run_times": {"this_property": ["r²SCAN single point with band energies, 3 runs (8 atoms, 864 k-points, spin-polarised): from 12 s (bands at 75 k-points) to 22 s (bands at 320 k-points) on 16 vCPUs (AMD EPYC), summing to 50 s.", "BoltzTraP2, band interpolation and Boltzmann transport, 2 runs (8 atoms, 20 bands): 31 s (75 irreducible k-points) and 32 s (180 irreducible k-points) on 4 vCPUs (AMD EPYC).", "Together these used 18 vCPU-minutes."]}}